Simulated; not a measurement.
{"formula": "YZrNi8B2", "space_group": "P6/mmm", "property": "electric field gradients and quadrupole couplings", "method": {"name": "r²SCAN", "program": "our DFT code", "known_error": "In our tests on 74 crystals, 83 quadrupole couplings of various elements lay typically 10% from the measured ones, and within 25% four times in five, though small ones can be far off."}, "notes": ["The gradients are for atoms at rest. Vzz is the tensor's principal value of largest size. A coupling is the size of eQVzz/h, for the isotope's tabulated quadrupole moment Q (Stone, IAEA, INDC(NDS)-0833, 2021). A site's number counts its element's sites in the structure's order."], "caution": "Some of these results are doubtful; see the notes after them.", "values": {"sites": {"Y": {"Vzz_1e21_V_per_m2": 5.67, "asymmetry": 0.0}, "Zr": {"Vzz_1e21_V_per_m2": 5.37, "asymmetry": 0.0, "isotope": "91Zr", "quadrupole_coupling_size_MHz": 22.9, "highest_NQR_line_MHz": 6.86}, "Ni1": {"Vzz_1e21_V_per_m2": 0.21, "asymmetry": 0.0, "isotope": "61Ni", "quadrupole_coupling_size_MHz": 0.825, "highest_NQR_line_MHz": 0.413}, "Ni2": {"Vzz_1e21_V_per_m2": -3.74, "asymmetry": 0.09, "isotope": "61Ni", "quadrupole_coupling_size_MHz": 14.7, "highest_NQR_line_MHz": 7.34}, "B": {"Vzz_1e21_V_per_m2": -0.65, "asymmetry": 0.0, "Vzz_axis": "along c", "isotope": "11B", "quadrupole_coupling_size_MHz": 0.642, "highest_NQR_line_MHz": 0.321}}}, "structure": {"cell": {"a": 4.873, "c": 6.899}, "sites": [["Y", "1a", 0, 0, 0], ["Zr", "1b", 0, 0, 0.5], ["Ni", "2c", "1/3", "2/3", 0], ["Ni", "6i", 0.5, 0, 0.2929], ["B", "2d", "1/3", "2/3", 0.5]], "relaxed_in": "r²SCAN", "starting_structure": "a calculated one, made by putting other elements into a structure from the Materials Project or the Crystallography Open Database and relaxing it with the learned potential PET-OMat"}, "ground_state": {"method": "r²SCAN", "program": "our DFT code", "energy_above_hull_meV_per_atom": 17, "magnetic_order": "none"}, "notes_on_the_results": {"notes": ["By Löwdin's projections, B's p orbital along the axis of Vzz holds 1.03 electrons, and the two across it 0.92 each on average. These counts move charge from anions to cations, so they compare only between sites with like neighbours, and to about 0.03 electron. In our tests an imbalance of under 0.2 electron followed the gradient poorly.", "The gradient at Ni1 and Ni2 is less sure than the known error says. In our repeats of gradients over 0.3 × 10²¹ V/m² that passed our other checks, our DFT code's and VASP's sizes differed by over a quarter at 17 of 48 sites of Ni and 12 of 44 of Ir, against 4% of all others.", "At Y, Zr, Ni1 and Ni2, a coarser mesh of k-points may change the gradient by up to a quarter, or by 0.04 × 10²¹ V/m² where it is small."]}, "run_times": {"this_property": ["Our DFT code, r²SCAN single point with electric field gradients, 2 runs (12 atoms): 22 s (700 k-points) and 36 s (1,521 k-points) on 4 vCPUs (AMD EPYC).", "Our DFT code, r²SCAN single point (12 atoms, 700 k-points): 28 s on 4 vCPUs (AMD EPYC).", "Together these used 5.7 vCPU-minutes."]}}